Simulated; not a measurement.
{"material": "amorphous SiO₂/largely crystalline HfO₂ with an oxide layer of 50% Ce and 50% Y", "family": "dipole layers between amorphous silica and largely crystalline hafnia", "design": {"dopant": "Y", "codopant": "Ce", "share": 50}, "added_cations_1e14_per_cm2": {"Ce": 3.63, "Y": 3.63}, "method": "Learned potentials made this structure. NEP89 quenched the two films, and PET-MAD relaxed them, and then, with every mass set to 25 u, melted the middle of the stack at 5000 K, held it at 3200 K for 4.5 ps, cooled it to 1400 K in 9 ps and then to 100 K, and relaxed it. r²SCAN at 500 eV (PAW, Γ point, dipole correction) then relaxed it for up to 12 steps, towards 0.12 eV/Å. Atoms tagged 0 stayed where the potentials put them, and those tagged 2 moved as one body. The undoped stacks' and crystalline oxides' values were calculated beforehand in the DFT code, with the same PAW files. A threshold shift is the vacuum step of a blank, which is the same stack with a layer of HfO₂, less this stack's.", "check_against_measurements": "This method missed its check: for six elements, differences between mean shifts were 0.32 V off, where 0.25 was allowed and predicting no change gives 0.44. That supports a large change's direction, and not its size. The other quantities are unchecked. No measured shift was compared for Ce. Measured with Y alone, in other stacks: −0.14 V for 0.1 nm of its oxide, and −0.22 V for 0.7 nm (Zheng et al., IEEE Transactions on Electron Devices, 2022).", "limits": "There is no silicon channel, gate metal or fixed charge, and the layer was put at the interface by hand. The potentials have no explicit long-range electrostatics. PET-MAD's energies favour large dipoles more than r²SCAN's do, so it probably exaggerates differences between layers. The slab's free faces can set its gap. The melt's height is fixed by an assumed volume for each oxide, which the added thickness mostly repeats.", "note": "This is one small glass. Its step scatters from glass to glass by 0.6 to 1.2 V, depending on the layer, so only the mean of many is a prediction. A state's shares are as the DFT code divides it among the atoms, and another division would give other shares.", "zero_of_the_shifts": "The blank only adds HfO₂ to HfO₂, which should shift nothing, yet its vacuum step lies 0.26 ± 0.05 V from that of the stack with no layer, for an unknown cause. So the zero of these shifts is unsure by about that much, and those from the blank were mostly more negative than the measured ones.", "threshold_shift_of_all_cells_V": {"mean": -0.413, "standard_error": 0.062, "cells": 125, "mean_from_the_stack_with_no_layer": -0.145}, "r2SCAN": {"vacuum_step_hafnia_less_silica_eV": -1.362, "slab_gap_eV": 1.403, "highest_filled_state_shares": {"O": 0.92, "Si": 0.0, "Hf": 0.04, "Y": 0.03, "Ce": 0.01}, "lowest_empty_state_shares": {"O": 0.04, "Si": 0.0, "Hf": 0.0, "Y": 0.0, "Ce": 0.95}, "threshold_shift_V": -0.163, "largest_force_left_eV_per_angstrom": 0.443, "dopants": {"Ce": {"effective_coordination_number": 5.34, "oxygen_bond_angstrom": 2.234, "share_of_its_oxygens_on_Si": 0.57, "share_of_its_oxygens_on_Hf": 0.33}, "Y": {"effective_coordination_number": 5.28, "oxygen_bond_angstrom": 2.263, "share_of_its_oxygens_on_Si": 0.52, "share_of_its_oxygens_on_Hf": 0.43}}, "Si_O_Si_bridges": 38, "oxygens_on_one_Si": 20, "O_O_bonds": 0}, "structure_from_the_learned_potentials": {"cell_angstrom": [10.5, 10.5, 29.0], "elements": "O Si Si O O O Si O O O O Si O Si Si O Si Si O O O Si Si O O O O O O O O O Si O O O Si Si O O O Si O O O O Si O Si O Si O O O O Si O O Si Si O O Si Si O O Si O Si O O O Hf O O Hf O O Hf O O O Hf Hf Hf O O Hf O O Hf O O Hf O O O Hf O O O O O O Hf Hf O O O O O O O O O O O Hf Hf O O O O O O Hf Hf O O Hf O O Hf Hf Hf O O O O Hf O Hf Hf Hf O O O O O Y O Y O O Ce Ce O O O Ce Y O O O Y Ce", "tags": "1101111001111010111110111011011110010100000000110000011001111100100100001221221122211221221112221111111221112112122212211121221222112222211112211111111111111111111111", "positions_angstrom": [[1.383, 4.114, 13.096], [2.124, 8.429, 9.116], [0.545, 3.571, 8.63], [1.531, 1.687, 14.105], [10.263, 4.508, 9.663], [8.584, 4.994, 11.56], [2.253, 1.5, 9.771], [4.433, 6.752, 5.043], [5.133, 9.379, 5.539], [10.384, 2.014, 12.186], [4.844, 5.516, 9.258], [7.314, 3.973, 11.438], [9.43, 0.14, 10.519], [8.955, 9.348, 6.68], [3.891, 7.421, 14.905], [5.259, 4.156, 5.099], [0.564, 8.674, 15.57], [1.74, 0.932, 15.544], [1.051, 8.49, 17.109], [5.617, 10.344, 10.29], [3.645, 6.194, 15.972], [8.358, 6.497, 7.934], [0.524, 2.839, 13.453], [3.705, 1.41, 9.068], [2.43, 0.956, 11.272], [4.256, 7.725, 7.481], [8.872, 6.647, 9.451], [0.334, 7.216, 14.914], [6.817, 6.023, 7.857], [9.69, 3.32, 14.336], [7.617, 2.393, 11.663], [5.946, 1.224, 13.704], [4.585, 0.05, 9.072], [9.848, 2.943, 7.656], [9.446, 10.3, 7.894], [3.99, 8.693, 15.928], [4.066, 5.213, 5.477], [9.795, 0.501, 12.087], [5.896, 3.523, 7.51], [5.955, 1.586, 5.584], [10.474, 4.151, 5.367], [6.244, 3.152, 5.964], [1.408, 8.662, 7.717], [2.59, 8.597, 5.476], [10.284, 9.016, 5.754], [8.441, 7.936, 7.254], [6.925, 7.756, 14.565], [1.705, 2.989, 9.578], [6.064, 0.06, 6.198], [7.864, 3.404, 5.777], [1.165, 8.214, 6.184], [2.559, 4.74, 5.03], [1.379, 4.453, 7.533], [8.482, 0.419, 13.046], [6.828, 9.045, 15.626], [1.242, 4.994, 5.981], [0.971, 6.608, 6.013], [2.606, 6.865, 9.19], [9.648, 5.696, 10.549], [10.394, 10.2, 9.272], [3.426, 9.375, 9.381], [6.832, 4.139, 9.89], [9.262, 3.897, 6.442], [3.867, 6.323, 8.27], [0.827, 8.946, 9.986], [5.434, 0.229, 7.698], [4.122, 8.143, 5.882], [1.091, 0.724, 8.927], [6.134, 4.733, 8.571], [9.126, 5.378, 7.083], [7.634, 10.082, 6.041], [3.843, 5.244, 7.076], [3.852, 2.362, 18.634], [5.538, 7.655, 22.154], [5.536, 10.378, 21.96], [0.663, 2.943, 17.756], [9.037, 7.654, 22.152], [7.289, 5.168, 23.915], [0.143, 7.515, 18.634], [3.966, 3.691, 20.153], [9.04, 10.378, 21.961], [0.286, 2.728, 23.965], [9.037, 3.876, 23.542], [9.096, 4.769, 19.757], [7.232, 2.579, 17.749], [3.786, 5.169, 23.915], [9.035, 2.404, 22.152], [7.264, 7.621, 18.789], [3.786, 7.977, 23.967], [7.287, 2.727, 23.97], [8.995, 10.349, 19.852], [0.128, 1.047, 20.359], [7.283, 3.752, 19.616], [9.038, 9.125, 23.544], [0.288, 7.977, 23.966], [0.288, 10.419, 23.917], [5.723, 8.888, 18.349], [2.17, 4.978, 19.812], [5.563, 1.178, 18.253], [7.198, 8.354, 13.104], [7.267, 6.251, 20.294], [7.266, 1.018, 20.36], [9.012, 6.232, 18.24], [0.286, 5.169, 23.915], [2.038, 3.875, 23.542], [8.314, 10.143, 16.536], [3.904, 6.268, 20.165], [7.137, 1.221, 16.046], [7.287, 10.418, 23.917], [2.056, 1.403, 18.543], [3.878, 0.968, 20.3], [9.039, 5.128, 21.958], [0.405, 3.841, 19.702], [2.038, 10.378, 21.96], [5.538, 5.129, 21.959], [5.538, 2.404, 22.154], [9.116, 3.548, 17.9], [5.538, 3.875, 23.542], [7.287, 6.54, 22.441], [9.694, 9.511, 15.4], [5.805, 6.27, 18.078], [0.174, 6.3, 20.328], [2.038, 2.403, 22.152], [3.247, 1.211, 16.084], [3.787, 2.728, 23.968], [3.787, 1.288, 22.443], [5.571, 4.917, 19.754], [7.288, 7.977, 23.969], [2.036, 5.129, 21.959], [2.037, 9.125, 23.543], [2.511, 3.838, 18.15], [3.232, 9.112, 19.322], [0.286, 6.539, 22.441], [5.538, 9.125, 23.544], [0.286, 1.289, 22.442], [2.037, 7.655, 22.15], [3.787, 10.419, 23.918], [7.38, 9.011, 20.221], [0.504, 1.342, 16.479], [1.884, 10.49, 19.894], [0.285, 9.118, 19.786], [7.286, 1.289, 22.443], [3.787, 6.54, 22.441], [5.689, 10.346, 19.825], [7.32, 3.804, 16.023], [4.408, 9.866, 13.343], [7.672, 6.547, 15.364], [6.553, 4.231, 12.877], [8.806, 8.807, 18.071], [5.057, 0.149, 15.471], [0.674, 4.326, 16.422], [5.716, 5.286, 16.087], [8.563, 0.904, 18.151], [5.43, 7.028, 14.471], [2.443, 9.867, 12.67], [3.699, 7.635, 17.992], [2.914, 7.526, 13.627], [1.677, 9.819, 15.024], [1.873, 6.462, 18.462], [6.501, 10.235, 12.195], [1.207, 6.187, 13.2], [0.187, 6.517, 11.424], [0.36, 9.886, 12.594], [5.361, 3.712, 17.85], [9.278, 5.004, 16.015], [7.585, 2.529, 13.902]]}, "structure_after_r2SCAN": {"cell_angstrom": [10.5, 10.5, 29.0], "elements": "O Si Si O O O Si O O O O Si O Si Si O Si Si O O O Si Si O O O O O O O O O Si O O O Si Si O O O Si O O O O Si O Si O Si O O O O Si O O Si Si O O Si Si O O Si O Si O O O Hf O O Hf O O Hf O O O Hf Hf Hf O O Hf O O Hf O O Hf O O O Hf O O O O O O Hf Hf O O O O O O O O O O O Hf Hf O O O O O O Hf Hf O O Hf O O Hf Hf Hf O O O O Hf O Hf Hf Hf O O O O O Y O Y O O Ce Ce O O O Ce Y O O O Y Ce", "tags": "1101111001111010111110111011011110010100000000110000011001111100100100001221221122211221221112221111111221112112122212211121221222112222211112211111111111111111111111", "positions_angstrom": [[1.587, 3.847, 12.913], [2.129, 8.425, 9.106], [0.545, 3.571, 8.63], [1.429, 1.478, 14.025], [10.21, 4.462, 9.671], [8.554, 5.12, 11.572], [2.248, 1.521, 9.779], [4.433, 6.752, 5.043], [5.133, 9.379, 5.539], [10.443, 1.878, 12.006], [4.839, 5.516, 9.257], [7.304, 4.08, 11.472], [9.355, 0.016, 10.489], [8.955, 9.348, 6.68], [4.035, 7.374, 14.631], [5.259, 4.156, 5.099], [0.661, 8.307, 15.322], [1.672, 0.604, 15.368], [1.151, 8.278, 16.873], [5.573, 10.411, 10.301], [3.754, 6.072, 15.594], [8.358, 6.497, 7.934], [0.571, 2.687, 13.284], [3.656, 1.409, 8.984], [2.529, 0.97, 11.262], [4.256, 7.725, 7.481], [8.915, 6.667, 9.436], [0.589, 6.781, 14.772], [6.817, 6.023, 7.857], [9.723, 3.281, 14.055], [7.696, 2.511, 11.64], [5.959, 1.074, 13.68], [4.57, 0.075, 9.061], [9.848, 2.943, 7.656], [9.446, 10.3, 7.894], [4.046, 8.583, 15.716], [4.066, 5.213, 5.477], [9.81, 0.388, 12.024], [5.896, 3.523, 7.51], [5.955, 1.586, 5.584], [10.474, 4.151, 5.367], [6.244, 3.152, 5.964], [1.408, 8.662, 7.717], [2.59, 8.597, 5.476], [10.284, 9.016, 5.754], [8.441, 7.936, 7.254], [7.149, 7.732, 14.445], [1.711, 3.012, 9.588], [6.064, 0.06, 6.198], [7.864, 3.404, 5.777], [1.165, 8.214, 6.184], [2.559, 4.74, 5.03], [1.379, 4.453, 7.533], [8.526, 0.363, 13.022], [7.056, 9.035, 15.46], [1.242, 4.994, 5.981], [0.971, 6.608, 6.013], [2.617, 6.867, 9.2], [9.661, 5.7, 10.536], [10.376, 10.17, 9.268], [3.422, 9.381, 9.389], [6.816, 4.19, 9.917], [9.262, 3.897, 6.442], [3.867, 6.323, 8.27], [0.833, 8.931, 9.975], [5.434, 0.229, 7.698], [4.122, 8.143, 5.882], [1.048, 0.741, 8.996], [6.134, 4.733, 8.571], [9.126, 5.378, 7.083], [7.634, 10.082, 6.041], [3.843, 5.244, 7.076], [3.823, 2.153, 18.324], [5.523, 7.474, 21.85], [5.522, 10.197, 21.656], [0.55, 2.57, 17.659], [9.022, 7.473, 21.848], [7.274, 4.987, 23.611], [0.171, 7.345, 18.382], [3.963, 3.506, 19.845], [9.025, 10.197, 21.657], [0.272, 2.547, 23.661], [9.022, 3.694, 23.238], [9.069, 4.652, 19.482], [7.268, 2.461, 17.528], [3.771, 4.988, 23.611], [9.02, 2.223, 21.848], [7.278, 7.48, 18.412], [3.772, 7.796, 23.663], [7.272, 2.546, 23.666], [8.991, 10.176, 19.565], [0.144, 0.875, 20.052], [7.267, 3.598, 19.389], [9.024, 8.944, 23.24], [0.273, 7.796, 23.663], [0.273, 10.238, 23.614], [5.654, 8.665, 18.074], [2.157, 4.75, 19.525], [5.532, 0.916, 17.863], [7.428, 8.251, 12.948], [7.265, 6.118, 19.95], [7.223, 0.834, 20.025], [9.055, 6.123, 17.934], [0.271, 4.988, 23.611], [2.023, 3.694, 23.238], [8.758, 10.183, 16.256], [3.896, 6.079, 19.827], [7.379, 1.127, 15.867], [7.272, 10.236, 23.613], [2.023, 1.114, 18.229], [3.872, 0.783, 19.978], [9.024, 4.947, 21.654], [0.363, 3.66, 19.482], [2.023, 10.196, 21.656], [5.523, 4.948, 21.655], [5.523, 2.223, 21.851], [9.098, 3.461, 17.694], [5.523, 3.694, 23.238], [7.272, 6.359, 22.138], [9.717, 8.948, 15.077], [5.827, 6.076, 17.726], [0.163, 6.129, 20.04], [2.023, 2.222, 21.848], [3.17, 0.942, 15.907], [3.772, 2.547, 23.664], [3.772, 1.107, 22.139], [5.562, 4.741, 19.424], [7.273, 7.796, 23.665], [2.022, 4.948, 21.655], [2.023, 8.944, 23.239], [2.409, 3.54, 17.931], [3.217, 8.862, 19.081], [0.272, 6.358, 22.137], [5.523, 8.944, 23.24], [0.271, 1.108, 22.138], [2.022, 7.474, 21.847], [3.772, 10.238, 23.614], [7.363, 8.832, 19.88], [0.299, 0.79, 16.266], [1.885, 10.236, 19.612], [0.283, 8.922, 19.56], [7.272, 1.108, 22.14], [3.772, 6.359, 22.137], [5.664, 10.137, 19.519], [7.404, 3.704, 15.821], [4.495, 9.672, 13.165], [7.799, 6.446, 15.206], [6.507, 4.278, 12.906], [8.872, 8.763, 17.803], [5.199, 0.01, 15.528], [0.668, 3.754, 16.187], [5.851, 5.189, 15.624], [8.75, 0.887, 17.964], [5.61, 7.073, 14.277], [2.502, 9.743, 12.471], [3.702, 7.392, 17.704], [3.067, 7.424, 13.334], [1.7, 9.526, 14.774], [1.848, 6.205, 18.152], [6.503, 10.064, 12.187], [1.491, 5.908, 12.981], [0.285, 6.441, 11.378], [0.416, 9.802, 12.486], [5.359, 3.486, 17.578], [9.447, 4.812, 15.764], [7.615, 2.428, 13.796]]}, "run_times": ["melt and quench of 2 cells with the learned potential PET-MAD, 64 runs (166 atoms): 2,122 to 6,489 s each on 4 vCPUs (AMD EPYC, Intel Xeon).", "r²SCAN relaxation, 128 runs (166 atoms): 437 to 18,633 s each on 16 vCPUs (AMD EPYC, Intel Xeon).", "HSE06 single point, 4 runs (166 atoms): 492 to 839 s each on 16 vCPUs (AMD EPYC)."]}